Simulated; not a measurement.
{"reaction": "[VO₂(OH)₂]⁻ + C₃H₄O₄ ⇌ [VO₂(C₃H₂O₄)(H₂O)]⁻ + H₂O", "what": "Exchange of hydroxide, oxide or water for C₃H₄O₄, to give V(V) with 1 × malonate, at a net charge of −1", "ligand": {"name": "malonate", "as_a_neutral_molecule": "C₃H₄O₄", "SMILES_without_its_movable_protons,_and_with_its_donors_numbered": "[O-:1]C(=[O:2])CC([O-:3])=[O:4]"}, "about": "An equilibrium in water at 25 °C and infinite dilution, of the sort that decides what wet etches, cleans and polishes dissolve and keep in solution. A complex here has one central atom, and is given in its lowest form found, with whatever number of bound waters that has. Ions and ligands are crossed to fill series, so many of these species would really precipitate, polymerise or react further, or form too slowly to be seen, and none of that is considered.", "series": ["Exchange of hydroxide, oxide or water for C₃H₄O₄, to give M(V) with 1 × malonate, at a net charge of −1", "Exchange of hydroxide, oxide or water for L, with a charge of 0, to give V(V) with 1 × L, at a net charge of −1", "Exchange of hydroxide, oxide or water for C₃H₄O₄, to give V(V) with n × malonate, at a net charge of −1", "Exchange of hydroxide, oxide or water for C₃H₄O₄, to give V(V) with 1 × malonate, at a net charge of q"], "method": {"solvent": "There are two models of the water, both inside a continuum. The fuller one gives each solute 12 explicit outer waters, beyond any that are bound to its centre. The other has no outer waters. The continuum has no hydrogen bonds, and hydrates small or highly charged ions too weakly, so without outer waters a reaction that neutralises charge is often too favourable by many powers of ten.", "structures": "The learned potential OrbMol-v2, with a cheap continuum and corrections from DFT, searched the number of bound waters, the donors, the protons' places, the shape and the conformation. The lowest forms were then relaxed in B3LYP-D4 by PySCF, in C-PCM water with SMD's radii, with def2-SVP on H to F, def2-TZVP on heavier atoms (less the main groups' f functions), and diffuse functions on N, chalcogens and halogens. They were ranked by their free energy in ωB97M-V, the main method, less 8 kJ/mol for each bound water, which is our estimate of its gain from outer waters. The lowest was given outer waters, as were any close second and any likely form with one or two more bound waters, which may last only among outer ones. The lowest of those was then taken, by that method and the potential's vibrations, or by DFT's own where those were in doubt. It's used in every method. The model with no outer waters uses the form from which that cluster was begun, which needn't be its own lowest. Except under its clusters, a species is described below as it is with no outer waters.", "outer_waters": "The learned potential searched about 250 arrangements of the outer waters on that form, and B3LYP-D4 relaxed the whole of the likeliest cluster in which the solute keeps its protons and ligands. Its vibrations are from one-sided differences of DFT's forces, less the potential's estimate of their anharmonic error. A solute X has the chemical potential of X(H₂O)₁₂, less that of (H₂O)₁₂ at a twelfth of the liquid's concentration. One minimum so stands for the liquid's many arrangements. Bound waters may come off as it relaxes, which leaves more than 12 outer ones, and those further ones are subtracted at water's own chemical potential. The solute's conformation isn't searched again among the waters, so it may keep an inner hydrogen bond that they would really open. A free ligand, or an ion with only water's ligands, usually has the mean of two or three independent searches. Any CCSD(T) value with outer waters is ωB97M-V's, plus what CCSD(T) changes in the reaction without them, in which each proton is for this counted as H₃O⁺ less H₂O. There is none if a species has another form among the waters.", "free_energies": "All methods share the terms for nuclear motion: a rigid rotor with B3LYP-D4's unscaled harmonic vibrations, from differences of its forces, with Grimme's free-rotor entropy for modes under about 100 cm⁻¹. Small imaginary wavenumbers, which waters' nearly free turns often give, count as real. The terms include the spin's multiplicity and the symmetry number, which for a complex and its clusters is that of its donors on the nearest ideal polyhedron, halved if it's chiral and its ligand isn't. A linear complex has the whole molecule's, if that is larger. Other forms, conformers and orbital degeneracy aren't counted. Solutes are at 1 mol/L, and water is the pure liquid.", "stand_ins": "So it searched again, with a closed-shell element standing in for the centre, for the forms and outer waters of [VO₂(OH)₂]⁻, and for the forms and outer waters of [VO₂(C₃H₂O₄)(H₂O)]⁻. DFT relaxed both results with the real element, and the second was taken if it was clearly lower or a new form.", "open_forms": "Where one of the free ligand's lowest forms was closed by a hydrogen bond from an acidic OH, its open conformers were searched too, and the lowest was also given outer waters, unless it lay far higher.", "energies": "Final energies are single points by PySCF, in the def2-TZVPD basis with density fitting, in SMD's continuum of water at 25 °C, with SMD18's radii for Br and I and at least 2 Å for each metal. Elements past Kr have def2's scalar-relativistic core potentials, and there is no other relativity, no spin–orbit coupling and no counterpoise correction. The second continuum is C-PCM, with 1.2 times the van der Waals radii (1.32 Å for H, and at least 2.4 Å for metals) and no surface tensions. The values in a vacuum are on the same structures. There most ions with two or more negative charges don't bind their last electrons, which only the basis holds in. CCSD(T) is a composite estimate of its basis limit in a vacuum, with ωB97M-V's solvation energy added: Hartree–Fock in quadruple zeta, MP2's correlation extrapolated from triple and quadruple zeta (both by PySCF), and Psi4's DLPNO-CCSD(T) less its local MP2 in triple zeta, with its normal cut-offs, but for a tight one on pairs and looser ones on triples. The bases are jun-cc-pV(n+d)Z for H, B to F and Al to Cl, cc-pwCVnZ for the d block, and aug-cc-pwCVnZ less its highest diffuse shell for the heavier p block, with core potentials from Cu on. The d block's outer cores and the heavier p block's d shells are correlated, and other cores are frozen. On 14 small reactions of ours, the local approximation was 0.014 eV (0.6% of their mean size) from canonical CCSD(T) on average, and at most 0.04 eV (3%), and bound every complex a little too weakly. The local approximation can err more for a metal's oxo ions than for other species. On seven such reactions it was within 0.04 eV of canonical CCSD(T) for four, and off by 1.0, 2.2 and 2.3 powers of ten for the rest, the last being for HMnO₄'s pKa with no outer waters, which it puts at −2.0 against the canonical −4.3 (about 50% off).", "water": "With outer waters, a water molecule's chemical potential is the step from (H₂O)₁₂ to (H₂O)₁₃, by the means of about 16 searches of each. Without them, it's that of one molecule in the continuum, at 55.34 mol/L.", "properties": "Charges, spins and Wiberg's bond orders are of ωB97M-V's orbitals in SMD, in intrinsic atomic orbitals that are built on the free atoms' Hartree–Fock orbitals. The frontier levels are that calculation's too, where the lowest empty one is often a diffuse state, and the dipole is about the centre of mass.", "tests": "Of 464 species that were searched again with twice the starts, 13 came out over 14 kJ/mol lower with outer waters, which is 2.5 powers of ten in a constant, and 13 as much higher. The largest fall was 25 kJ/mol. Of 925 searches of outer waters on ions that had several, 1 ended over 25 kJ/mol above their middle one, or the lower of two. Such a stray is left out, but wouldn't be noticed in a complex with a ligand, which nearly always has only one. In 189 reactions with no outer waters, ωB97M-V/def2-QZVPPD was 2.9 kJ/mol from the main method on average (4.2% of their free energies' mean size). In 189 reactions with no outer waters, ωB97M-V by Psi4 was 0.9 kJ/mol from the main method on average (1.3% of their free energies' mean size).", "runs": "The runs below include those on rival forms, whose warnings needn't apply to the forms that are used."}, "doubts": ["Some of these results are doubtful; see the notes after them."], "results": [{"model": "with 12 outer waters", "equation": "[VO₂(OH)₂]⁻ + C₃H₄O₄ ⇌ [VO₂(C₃H₂O₄)(H₂O)]⁻ + H₂O", "known_error": "We found too few measured constants of this sort to check it. As a rough guide, this is the check of our binding constants. Against 553 binding constants that were measured, or follow from measured constants, ωB97M-V's values with 12 outer waters were 2.5 powers of ten off on average (50% of their mean size), with a mean error of +1.8.", "scatter": "Independent searches of one solute's outer waters scatter by about 6 kJ/mol, which here is a standard deviation of about 1.3 in the value.", "log₁₀ K of exchange": {"ωB97M-V": 2.7, "PBE0-D3(BJ)": 0.7, "r²SCAN-D4": 1.3}}, {"model": "with no outer waters", "equation": "[VO₂(OH)₂]⁻ + C₃H₄O₄ ⇌ [VO₂(C₃H₂O₄)(H₂O)]⁻ + H₂O", "known_error": "We found too few measured constants of this sort to check it. As a rough guide, this is the check of our binding constants. Against 553 binding constants that were measured, or follow from measured constants, ωB97M-V's values with no outer waters were 9.3 powers of ten off on average (185% of their mean size), with a mean error of +9.3.", "log₁₀ K of exchange": {"ωB97M-V": 1.7, "PBE0-D3(BJ)": 1.5, "r²SCAN-D4": 2.2, "LC-ωPBE-D3(BJ)": 2.2}, "in_another_continuum": {"ωB97M-V in C-PCM": 2.0}}], "free_energy's_parts_kJ_per_mol": {"ωB97M-V energy in a vacuum": -56.3, "ωB97M-V SMD solvation": 25.2, "B3LYP-D4 nuclear motion, with spin and symmetry": 21.3, "total with no outer waters": -9.8, "ωB97M-V change to the model with outer waters": -5.4, "total with 12 outer waters": -15.2}, "species": [{"species": "[VO₂(OH)₂]⁻", "spin": "singlet", "coordination_number": 4, "shape": "tetrahedral", "bonds_to_the_centre": [{"donor": "O", "B3LYP-D4_lengths_Å": [1.628, 1.633], "ωB97M-V_bond_orders": [1.69, 1.68]}, {"donor": "OH", "B3LYP-D4_lengths_Å": [1.829, 1.829], "ωB97M-V_bond_orders": [0.76, 0.76]}], "ωB97M-V_charges_e": {"V": 1.43, "OH, on average": -0.47, "O, on average": -0.75}, "most_positive_proton": {"on": "O", "ωB97M-V_charge_e": 0.404, "B3LYP-D4_bond_length_Å": 0.971}, "ωB97M-V_levels_eV": {"highest filled": -10.254, "lowest empty": 0.835}, "ωB97M-V_dipole_D": 5.62, "ωB97M-V_SMD_solvation_energy_kJ_per_mol": -290.9, "CCSD_T1_diagnostic": 0.0321, "B3LYP-D4_zero_point_energy_kJ_per_mol": 84.0, "symmetry_number": 2, "searched": {"relaxations by the learned potential": 528, "constitutions ranked by DFT": 24, "forms that DFT began to relax": 11}, "its_clusters_with_outer_waters": [{"hydrogen_bonds_given_to_the_outer_waters": 2, "hydrogen_bonds_taken_from_them": 6, "ωB97M-V_charge_on_them_e": -0.19, "B3LYP-D4_bonds_to_the_centre_Å": {"O": [1.629, 1.656], "OH": [1.798, 1.811]}, "ωB97M-V_chemical_potential_less_that_with_no_outer_waters_kJ_per_mol": 3.6}, {"hydrogen_bonds_given_to_the_outer_waters": 2, "hydrogen_bonds_taken_from_them": 6, "ωB97M-V_charge_on_them_e": -0.18, "B3LYP-D4_bonds_to_the_centre_Å": {"O": [1.641, 1.649], "OH": [1.788, 1.813]}, "ωB97M-V_chemical_potential_less_that_with_no_outer_waters_kJ_per_mol": 5.6}, {"hydrogen_bonds_given_to_the_outer_waters": 2, "hydrogen_bonds_taken_from_them": 7, "ωB97M-V_charge_on_them_e": -0.22, "B3LYP-D4_bonds_to_the_centre_Å": {"O": [1.627, 1.655], "OH": [1.791, 1.824]}, "ωB97M-V_chemical_potential_less_that_with_no_outer_waters_kJ_per_mol": 5.6}]}, {"species": "C₃H₄O₄", "spin": "singlet", "the_ligands'_movable_protons_are_on": {"carboxyl O": 2}, "most_positive_proton": {"on": "O", "ωB97M-V_charge_e": 0.434, "B3LYP-D4_bond_length_Å": 0.977}, "ωB97M-V_most_negative_donor's_charge_e": -0.59, "ωB97M-V_levels_eV": {"highest filled": -10.992, "lowest empty": 0.852}, "ωB97M-V_dipole_D": 4.01, "ωB97M-V_SMD_solvation_energy_kJ_per_mol": -56.5, "CCSD_T1_diagnostic": 0.0157, "B3LYP-D4_zero_point_energy_kJ_per_mol": 200.4, "symmetry_number": 1, "searched": {"relaxations by the learned potential": 352, "constitutions ranked by DFT": 2, "forms that DFT began to relax": 8}, "other_forms": [{"form": "C₃H₄O₄", "spin": "singlet", "the_ligands'_movable_protons_are_on": {"carboxyl O": 2}, "conformation": "closed by a hydrogen bond from an acidic OH to another of its oxygens", "free_energy_above_it_with_no_outer_waters_kJ_per_mol": {"ωB97M-V": -3.6, "PBE0-D3(BJ)": -7.9, "r²SCAN-D4": -8.0, "LC-ωPBE-D3(BJ)": -5.3}}], "forms_compared_with_outer_waters": {"about": "Each is from its own search, and as DFT left it. Their free energies are by ωB97M-V and the learned potential's vibrations, and are unsure by about 10 kJ/mol. ", "forms": [{"form": "C₃H₄O₄", "spin": "singlet", "the_ligands'_movable_protons_are_on": {"carboxyl O": 2}, "free_energy_kJ_per_mol": 0}, {"form": "C₃H₄O₄", "spin": "singlet", "the_ligands'_movable_protons_are_on": {"carboxyl O": 2}, "conformation": "closed by a hydrogen bond from an acidic OH to another of its oxygens", "free_energy_kJ_per_mol": 7}]}, "its_clusters_with_outer_waters": [{"hydrogen_bonds_given_to_the_outer_waters": 2, "hydrogen_bonds_taken_from_them": 4, "ωB97M-V_charge_on_them_e": 0.11, "ωB97M-V_chemical_potential_less_that_with_no_outer_waters_kJ_per_mol": 4.6}, {"hydrogen_bonds_given_to_the_outer_waters": 2, "hydrogen_bonds_taken_from_them": 5, "ωB97M-V_charge_on_them_e": 0.05, "ωB97M-V_chemical_potential_less_that_with_no_outer_waters_kJ_per_mol": -3.6}, {"hydrogen_bonds_given_to_the_outer_waters": 2, "hydrogen_bonds_taken_from_them": 3, "ωB97M-V_charge_on_them_e": 0.13, "ωB97M-V_chemical_potential_less_that_with_no_outer_waters_kJ_per_mol": 4.9}]}, {"species": "[VO₂(C₃H₂O₄)(H₂O)]⁻", "spin": "singlet", "coordination_number": 5, "shape": "distorted trigonal bipyramidal", "opposite_each_other": ["H₂O and carboxyl O of C₃H₂O₄"], "bonds_to_the_centre": [{"donor": "carboxyl O of C₃H₂O₄", "B3LYP-D4_lengths_Å": [1.942, 1.961], "ωB97M-V_bond_orders": [0.5, 0.43]}, {"donor": "O", "B3LYP-D4_lengths_Å": [1.615, 1.616], "ωB97M-V_bond_orders": [1.83, 1.82]}, {"donor": "H₂O", "B3LYP-D4_lengths_Å": [2.138], "ωB97M-V_bond_orders": [0.27]}], "ωB97M-V_charges_e": {"V": 1.42, "C₃H₂O₄": -1.32, "H₂O": 0.18, "O, on average": -0.64}, "most_positive_proton": {"on": "O", "ωB97M-V_charge_e": 0.442, "B3LYP-D4_bond_length_Å": 0.972}, "ωB97M-V_levels_eV": {"highest filled": -10.147, "lowest empty": -0.055}, "ωB97M-V_dipole_D": 8.82, "ωB97M-V_SMD_solvation_energy_kJ_per_mol": -291.4, "CCSD_T1_diagnostic": 0.028, "B3LYP-D4_zero_point_energy_kJ_per_mol": 226.4, "symmetry_number": 1, "searched": {"relaxations by the learned potential": 440, "constitutions ranked by DFT": 64, "forms that DFT began to relax": 18}, "other_forms": [{"form": "[VO₂(C₃H₃O₄)(OH)]⁻", "spin": "singlet", "shape": "tetrahedral", "donors": {"carboxyl O of C₃H₃O₄": 1, "OH": 1, "O": 2}, "the_ligands'_movable_protons_are_on": {"carboxyl O": 1}, "free_energy_above_it_with_no_outer_waters_kJ_per_mol": {"ωB97M-V": -0.2, "PBE0-D3(BJ)": -5.8, "r²SCAN-D4": -1.0, "LC-ωPBE-D3(BJ)": -1.4}}, {"form": "[VO₂(C₃H₂O₄)(H₂O)₂]⁻", "spin": "singlet", "shape": "octahedral", "donors": {"carboxyl O of C₃H₂O₄": 2, "H₂O": 2, "O": 2}, "free_energy_above_it_with_no_outer_waters_kJ_per_mol": {"ωB97M-V": 17.2, "PBE0-D3(BJ)": 23.1, "r²SCAN-D4": 16.3, "LC-ωPBE-D3(BJ)": 21.9}}], "B3LYP-D4_harmonic_wavenumbers_cm⁻¹": "47 57 84 86 105 208 228 244 255 277 302 332 355 408 414 469 536 566 642 684 719 803 954 964 970 980 996 1166 1292 1303 1382 1389 1571 1646 1674 3042 3165 3731 3808", "B3LYP-D4_atoms_Å": "V 0.000 0.000 0.000; O 0.926 -0.873 1.492; C 0.589 -1.850 2.282; O 1.320 -2.236 3.195; C -0.744 -2.524 2.012; C -1.886 -1.578 1.683; O -1.618 -0.564 0.913; O -3.020 -1.783 2.116; H -1.021 -3.173 2.850; H -0.600 -3.159 1.118; O 2.071 0.223 -0.482; O -0.277 1.591 -0.018; O -0.279 -0.643 -1.456; H 2.617 0.464 0.285; H 2.252 0.894 -1.162", "forms_compared_with_outer_waters": {"about": "Each is from its own search, and as DFT left it. Their free energies are by ωB97M-V and the learned potential's vibrations, and are unsure by about 10 kJ/mol. ", "forms": [{"form": "[VO₂(C₃H₂O₄)(H₂O)]⁻", "spin": "singlet", "shape": "trigonal bipyramidal", "donors": {"carboxyl O of C₃H₂O₄": 2, "H₂O": 1, "O": 2}, "free_energy_kJ_per_mol": 0}, {"form": "[VO₂(C₃H₂O₄)(H₂O)₂]⁻", "spin": "singlet", "shape": "octahedral", "donors": {"carboxyl O of C₃H₂O₄": 2, "H₂O": 2, "O": 2}, "free_energy_kJ_per_mol": 17}, {"form": "[VO₂(C₃H₃O₄)(OH)]⁻", "spin": "singlet", "shape": "tetrahedral", "donors": {"carboxyl O of C₃H₃O₄": 1, "OH": 1, "O": 2}, "the_ligands'_movable_protons_are_on": {"carboxyl O": 1}, "free_energy_kJ_per_mol": 38}]}, "its_clusters_with_outer_waters": [{"hydrogen_bonds_given_to_the_outer_waters": 2, "hydrogen_bonds_taken_from_them": 6, "ωB97M-V_charge_on_them_e": -0.08, "B3LYP-D4_bonds_to_the_centre_Å": {"carboxyl O of C₃H₂O₄": [1.937, 1.957], "O": [1.62, 1.633], "H₂O": [2.047]}, "ωB97M-V_chemical_potential_less_that_with_no_outer_waters_kJ_per_mol": -7.6}], "the_first_cluster's_B3LYP-D4_atoms_Å": "V 0.000 0.000 0.000; O 0.357 -1.008 1.639; C -0.144 -2.073 2.178; O 0.073 -2.369 3.360; C -0.986 -2.968 1.299; C -1.973 -2.234 0.410; O -1.589 -1.102 -0.100; O -3.078 -2.716 0.163; H -1.506 -3.722 1.899; H -0.288 -3.484 0.614; O 1.884 0.630 0.496; O -0.723 1.454 0.168; O 0.473 -0.224 -1.533; H 2.082 0.704 1.463; H 2.143 1.502 0.079; O 0.821 -0.185 4.901; H 0.049 0.420 4.808; H 0.571 -0.991 4.390; O 3.499 -2.509 -0.321; H 3.495 -2.135 0.589; H 3.519 -1.741 -0.938; O 3.208 -0.606 -2.316; H 2.270 -0.416 -2.116; H 3.659 0.270 -2.298; O 0.392 2.824 2.496; H 1.176 2.268 2.676; H 0.005 2.434 1.687; O -2.910 1.080 2.141; H -2.413 1.240 2.971; H -2.243 1.216 1.444; O 2.484 0.858 3.110; H 1.907 0.497 3.847; H 3.202 1.359 3.525; O 3.570 -1.694 2.360; H 3.251 -0.805 2.625; H 4.474 -1.747 2.703; O 0.035 3.422 -1.606; H -0.374 2.759 -1.003; H -0.372 4.268 -1.365; O -1.216 1.635 4.346; H -0.651 2.178 3.737; H -1.530 2.245 5.030; O 2.504 2.956 -0.627; H 2.741 3.633 0.025; H 1.633 3.242 -1.015; O 1.087 -3.236 -1.524; H 0.723 -2.346 -1.668; H 1.914 -3.060 -1.018; O 4.426 1.891 -2.281; H 3.790 2.360 -1.690; H 5.261 1.877 -1.790"}], "notes_on_the_results": {"doubts": ["[VO₂(OH)₂]⁻: CCSD's T1 diagnostic is large, at 0.032, so CCSD(T) is less sure than usual."]}, "run_times": ["a search by a learned potential (OrbMol-v2, with a cheap continuum), with single points by B3LYP-D4 in C-PCM water in PySCF, 3 runs (3 to 13 atoms): 18 to 197 s each on 8 vCPUs (AMD EPYC).", "relaxation of the likeliest forms by B3LYP-D4 in C-PCM water, in PySCF, 6 runs (3 to 11 atoms): 17 to 144 s each on 4 vCPUs (AMD EPYC, Intel Xeon).", "a search by a learned potential (OrbMol-v2, with a cheap continuum), with single points and forces by B3LYP-D4 in C-PCM water in PySCF, 2 runs (11 to 16 atoms): 152 to 156 s each on 8 vCPUs (AMD EPYC).", "a search by a learned potential (OrbMol-v2, with a cheap continuum and a closed-shell stand-in for the centre), with single points by B3LYP-D4 in C-PCM water in PySCF (13 atoms): 62 s on 8 vCPUs (AMD EPYC).", "a search by a learned potential (OrbMol-v2, with a cheap continuum and a closed-shell stand-in for the centre), with single points and forces by B3LYP-D4 in C-PCM water in PySCF (16 atoms): 234 s on 8 vCPUs (Intel Xeon).", "vibrations by B3LYP-D4 in C-PCM water, in PySCF, 4 runs (3 to 11 atoms): 5 to 209 s each on 4 vCPUs (AMD EPYC).", "def2-TZVPD single points in PySCF, in four functionals in SMD water, and in ωB97M-V also in C-PCM and a vacuum, 12 runs (3 to 18 atoms): 11 to 1,003 s each on 4 vCPUs (AMD EPYC, Intel Xeon).", "a search for forms with more bound waters by a learned potential (OrbMol-v2, with a cheap continuum), with single points by B3LYP-D4 in C-PCM water in PySCF, 2 runs (13 to 21 atoms): 42 to 124 s each on 8 vCPUs (AMD EPYC, Intel Xeon).", "a search of outer waters by a learned potential (OrbMol-v2, with a cheap continuum), 12 runs (43 to 54 atoms): 366 to 1,184 s each on 32 vCPUs (AMD EPYC, Intel Xeon).", "relaxation with outer waters by B3LYP-D4 in C-PCM water, in PySCF, 18 runs (43 to 54 atoms): 383 to 1,732 s each on 16 vCPUs (AMD EPYC, Intel Xeon).", "a search of outer waters by a learned potential (OrbMol-v2, with a cheap continuum), with a closed-shell stand-in for the centre, 6 runs (43 to 54 atoms): 455 to 1,257 s each on 32 vCPUs (AMD EPYC, Intel Xeon).", "vibrations with outer waters by B3LYP-D4 in C-PCM water, in PySCF, 8 runs (43 to 51 atoms): 1,729 to 3,002 s each on 32 vCPUs (AMD EPYC).", "def2-TZVPD single points in PySCF, in three functionals in SMD water, 9 runs (43 to 47 atoms): 637 to 1,094 s each on 16 vCPUs (AMD EPYC, Intel Xeon).", "a search by a learned potential (OrbMol-v2, with a cheap continuum), with single points and forces by B3LYP-D4 in C-PCM water in PySCF (24 atoms): 524 s on 16 vCPUs (AMD EPYC).", "relaxation of the likeliest forms by B3LYP-D4 in C-PCM water, in PySCF, 2 runs (18 to 21 atoms): 431 to 760 s each on 8 vCPUs (AMD EPYC, Intel Xeon).", "a search by a learned potential (OrbMol-v2, with a cheap continuum and a closed-shell stand-in for the centre), with single points and forces by B3LYP-D4 in C-PCM water in PySCF (24 atoms): 960 s on 16 vCPUs (AMD EPYC).", "vibrations by B3LYP-D4 in C-PCM water, in PySCF, 3 runs (15 to 18 atoms): 217 to 466 s each on 16 vCPUs (AMD EPYC, Intel Xeon).", "def2-TZVPD single points in PySCF, in three functionals in SMD water, 3 runs (51 to 54 atoms): 1,056 to 1,253 s each on 32 vCPUs (AMD EPYC)."]}